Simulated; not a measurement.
{"formula": "Mn3Fe(PO4)4", "space_group": "Pm", "property": "band gap and magnetic moments under pressure", "method": {"name": "r²SCAN+U (U = 1.7 eV on Mn and 2.5 eV on Fe), from cells of slightly less and more volume with the shape and atoms relaxed, at 0 K", "program": "dft", "known_error": "In our tests of r²SCAN on nine mostly stiff crystals without moments, the gap's dE/d ln V was on average 1.0 eV from the measured one and its dE/dP 7 meV per GPa, though a soft crystal's error per GPa can be many times that, and those tests say nothing of a magnet's slopes."}, "notes": ["The remaining notes are on the crystal's structure and ground state.", "In our tests on oxides, the gap in r²SCAN with a U missed measured ones by 0.5 eV on average, and was about as often too wide as too narrow.", "r²SCAN+U can choose the wrong magnetic order, or give one to a crystal that really has none."], "caution": "Some of these results are doubtful; see the notes after them.", "structure": {"cell": {"a": 4.802, "b": 5.904, "c": 9.708, "beta": 90.39}, "sites": [["Mn", "1a", 0, 0, 0], ["Mn", "1a", 0.3394, 0, 0.4976], ["Mn", "1b", 0.498, 0.5, 0.9293], ["Fe", "1b", 0.859, 0.5, 0.4364], ["P", "1a", 0.5169, 0, 0.8113], ["P", "1a", 0.8141, 0, 0.3116], ["P", "1b", 0.023, 0.5, 0.1168], ["P", "1b", 0.3145, 0.5, 0.6214], ["O", "1a", 0.1303, 0, 0.3362], ["O", "1a", 0.2027, 0, 0.8361], ["O", "1a", 0.5646, 0, 0.6556], ["O", "1a", 0.7671, 0, 0.1558], ["O", "1b", 0.0745, 0.5, 0.2711], ["O", "1b", 0.2557, 0.5, 0.7755], ["O", "1b", 0.6242, 0.5, 0.5967], ["O", "1b", 0.7079, 0.5, 0.0912], ["O", "2c", 0.1678, 0.2964, 0.0462], ["O", "2c", 0.1628, 0.2987, 0.548], ["O", "2c", 0.6649, 0.2034, 0.8805], ["O", "2c", 0.6707, 0.2046, 0.3821]], "relaxed_in": "r²SCAN+U (U = 1.7 eV on Mn and 2.5 eV on Fe)", "starting_structure": "a calculated one from the Alexandria database"}, "values": {"gap_slope_with_pressure_meV_per_GPa": -2.5, "gap_slope_with_log_volume_eV": 0.13, "least_direct_gap_slope_with_log_volume_eV": 0.13, "log_moment_slope_with_log_volume": 0.14, "hydrostatic_bulk_modulus_GPa": 54.6}, "ground_state": {"method": "r²SCAN+U", "program": "dft", "energy_above_hull_meV_per_atom": 14, "band_gap_eV": 1.36, "magnetic_order": "ferrimagnetic", "kind_of_order_is_decided_in_this_method": false}, "notes_on_the_results": {"notes": ["With 2% less and more volume (steps of 0.02 in ln V), and the shape and atoms relaxed, in the same magnetic order, the pressure changes by +1.16 and −1.02 GPa, which is a bulk modulus of 54.6 GPa. Each 1% of volume changes a by 0.38%, b by 0.31% and c by 0.31%, and the angles too.", "The r²SCAN+U gap changes by −5 meV when squeezed and by +1 meV when stretched, so dE/d ln V is 0.13 eV and dE/dP is −2.5 meV per GPa. The two sides differ, so that slope is rough.", "The gap stays direct, so the least direct gap has nearly the same slope.", "The integral of the spin density's size, which is 0.72 μB per atom, changes by −0.26% when squeezed and by +0.29% when stretched, so d ln m/d ln V is 0.14. The net moment doesn't change.", "A slope of under 1 eV in the volume is within the method's error, so even its sign is unsure.", "The remaining notes are on the crystal's structure and ground state.", "The magnetic order is undecided, since the lowest states are too close to rank with confidence."]}, "run_times": {"this_property": ["r²SCAN+U relaxation in a fixed cell, 7 runs (24 atoms, 128 k-points, spin-polarised): from 56 s (4 steps) to 2.2 min (6 steps) on 16 vCPUs (AMD EPYC), summing to 11 min.", "r²SCAN+U single point with band energies, 3 runs (24 atoms, 128 k-points, spin-polarised): from 39 s (bands at 63 k-points) to 41 s (bands at 43 k-points) on 16 vCPUs (AMD EPYC), summing to 2.0 min.", "Together these used 3.5 vCPU-hours."]}}